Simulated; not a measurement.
{"formula": "Zr2PdGa", "space_group": "Amm2", "property": "magnetic ground state among collinear orders", "method": {"name": "r²SCAN", "program": "dft", "known_error": "On metals with no moment on V to Ni or in an f shell in our tests, it told rightly whether a magnet has a net moment or is an antiferromagnet in 4 of 7, gave moments to 7 of 18 that have no magnetic order, and made weak magnets' moments several times too large. Its competing phases and elements may have used any of our builds. Put on one zero, their energies agreed within 0.13 meV per atom in nine of ten, but about one magnetic run in fifty ended in another state."}, "notes": ["The moments are spins alone, and a site's is that within a sphere whose radius is about 0.4 of its atom's shortest bond.", "A label such as Zr1 counts that element's sites, in the structure's order.", "The polarisation is averaged over about 0.1 eV."], "caution": "Some of these results are doubtful; see the notes after them.", "structure": {"cell": {"a": 4.222, "b": 3.439, "c": 10.529}, "sites": [["Zr", "2a", 0, 0, 0], ["Zr", "2b", 0.5, 0, 0.3006], ["Pd", "2a", 0, 0, 0.7247], ["Ga", "2b", 0.5, 0, 0.5698]], "relaxed_in": "r²SCAN", "starting_structure": "a calculated one from the Alexandria database"}, "values": {"magnetic_order": "ferromagnetic", "kind_of_order_is_decided_in_this_method": false, "net_moment_μB_per_formula_unit": 0.37, "magnetisation_T": 0.057, "site_moments_μB": {"Zr1": 0.07, "Zr2": 0.1, "Pd": 0.04}, "spin_polarisation_at_fermi_level_percent": 2, "list_of_orders": [{"order": "parallel spins", "energy_meV_per_magnetic_atom": 0}, {"order": "no moments", "energy_meV_per_magnetic_atom": 1.7}]}, "ground_state": {"method": "r²SCAN", "program": "dft", "energy_above_hull_meV_per_atom": 65}, "notes_on_the_results": {"notes": ["By their coarse meshes of k-points, the list's energies can be several meV off.", "The magnetic order is undecided, since the lowest states are too close to rank with confidence. One of them has no moments, and the values are for another. DFT often gives a metal weak moments that the real one lacks, so this one's may not be real.", "This is the lowest state found from seven collinear starts. The list's distances and energies, per Zr, are from rougher runs with fewer k-points, on the structure relaxed from parallel spins. With the two compared states relaxed and with the full k-points, the best other state lies 1.1 meV per Zr higher."]}}